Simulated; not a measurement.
{"formula": "Cu2ZrSe3", "space_group": "C2/m", "property": "electric field gradients and quadrupole couplings", "method": {"name": "r²SCAN", "program": "dft", "known_error": "In our tests on 74 crystals, 83 quadrupole couplings of various elements lay typically 10% from the measured ones, and within 25% four times in five, though small ones can be far off."}, "notes": ["The gradients are for atoms at rest. Vzz is the tensor's principal value of largest size. A coupling is the size of eQVzz/h, for the isotope's tabulated quadrupole moment Q (Stone, IAEA, INDC(NDS)-0833, 2021). A site's number counts its element's sites in the structure's order.", "The remaining notes are on the crystal's structure and ground state.", "r²SCAN puts Cu's and Ag's filled d levels too high, so such a compound's gap is typically 0.6 to 1.1 eV too narrow, and can close."], "structure": {"cell": {"a": 19.284, "b": 3.878, "c": 6.869, "beta": 97.23}, "sites": [["Cu", "4i", 0.0459, 0, 0.1596], ["Cu", "4i", 0.2899, 0, 0.5619], ["Zr", "4i", 0.3527, 0, 0.9558], ["Se", "4i", 0.0826, 0, 0.8311], ["Se", "4i", 0.2459, 0, 0.2188], ["Se", "4i", 0.4153, 0, 0.6468]], "relaxed_in": "r²SCAN", "starting_structure": "a calculated one, made by putting other elements into a structure from the Materials Project or the Crystallography Open Database and relaxing it with the learned potential PET-OMat"}, "values": {"sites": {"Cu1": {"Vzz_1e21_V_per_m2": 3.5, "asymmetry": 0.42, "Vzz_axis": "at 82° to its shortest bond (to Se)", "isotope": "63Cu", "quadrupole_coupling_size_MHz": 18.6, "highest_NQR_line_MHz": 9.57}, "Cu2": {"Vzz_1e21_V_per_m2": -3.72, "asymmetry": 0.7, "Vzz_axis": "towards a neighbouring Se", "isotope": "63Cu", "quadrupole_coupling_size_MHz": 19.8, "highest_NQR_line_MHz": 10.7}, "Zr": {"Vzz_1e21_V_per_m2": -4.92, "asymmetry": 0.35, "isotope": "91Zr", "quadrupole_coupling_size_MHz": 20.9, "highest_NQR_line_MHz": 6.13}, "Se1": {"Vzz_1e21_V_per_m2": 11.5, "asymmetry": 0.67}, "Se2": {"Vzz_1e21_V_per_m2": -10.1, "asymmetry": 0.44}, "Se3": {"Vzz_1e21_V_per_m2": -14.0, "asymmetry": 0.42}}}, "ground_state": {"method": "r²SCAN", "program": "dft", "energy_above_hull_meV_per_atom": 0, "magnetic_order": "none"}, "notes_on_the_results": {"notes": ["By Löwdin's projections, Cu1's d orbitals hold 9.74 electrons, and dxy + dx²−y² − (dxz + dyz)/2 − dz² is +0.06, with z along the axis of Vzz; Cu2's d orbitals hold 9.80 electrons, and dxy + dx²−y² − (dxz + dyz)/2 − dz² is 0.00, with z along the axis of Vzz. These counts move charge from anions to cations, so they compare only between sites with like neighbours, and to about 0.03 electron. A positive imbalance makes Vzz more positive, but uneven p orbitals, which aren't counted, often outweigh it."]}, "run_times": {"this_property": ["r²SCAN single point with electric field gradients (12 atoms, 160 k-points): 32 s on 4 vCPUs (AMD EPYC).", "r²SCAN single point (12 atoms, 160 k-points): 49 s on 4 vCPUs (AMD EPYC).", "Together these used 5.4 vCPU-minutes."]}}